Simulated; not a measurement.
{"formula": "CrTaO4", "space_group": "C2/m", "property": "magnetic ordering temperature, exchange couplings and magnons", "method": {"name": "r²SCAN+U (U = 1 eV on Cr) fit to collinear orders' energies, with a classical Monte Carlo", "program": "The DFT code and UppASD 6.0.2", "known_error": "On oxides and fluorides with a U it was mostly too low, and came within a quarter of the measured ordering temperature for 7 of 9 in our first test but only 1 of 11 in a second, where it gave 0.1 to 2 times the measured one, and it was far too high for a ferromagnetic iodide."}, "notes": ["These values belong to the calculated collinear order, which may well not be the real one, and another order would have others.", "The couplings are from the energies of collinear orders, with the relaxed crystal held. 16 runs were made, in cells of up to 24 atoms. The k-meshes have 36 to 72 points.", "The Curie–Weiss temperature is much rougher than an ordering temperature, and can have the wrong sign where couplings compete.", "A coupling's neighbours are the number of such pairs that an atom of its first site has, on average.", "With the same couplings, quantum spins S would have mean-field and Curie–Weiss temperatures (S + 1)/S times as large as these classical ones.", "With a U the couplings and magnons may still be too strong. Classical spins order too low, which can hide that in the temperature.", "The values leave out spin–orbit coupling.", "The remaining notes are on the crystal's structure and ground state.", "In our tests on oxides, the gap in r²SCAN with a U missed measured ones by 0.5 eV on average, and was about as often too wide as too narrow.", "r²SCAN+U can choose the wrong magnetic order, or give one to a crystal that really has none."], "caution": "Some of these results are doubtful; see the notes after them.", "values": {"neel_temperature_K": 29, "mean_field_temperature_K": 69, "curie_weiss_temperature_K": 60, "model_keeps_the_order": null, "magnon_bandwidth_meV": null, "mean_spins_with_what_they_induce_μB": {"Cr": 3.0}, "chief_couplings": [{"pair": "Cr–Cr", "distance_Å": 3.02, "neighbours": 2, "spins": "parallel", "J_meV": 1.27}, {"pair": "Cr–Cr", "distance_Å": 3.88, "neighbours": 2, "spins": "parallel", "J_meV": 6.66}, {"pair": "Cr–Cr", "distance_Å": 5.05, "neighbours": 2, "spins": "opposed", "J_meV": -1.15}, {"pair": "Cr–Cr", "distance_Å": 5.47, "neighbours": 1, "spins": "opposed", "J_meV": 0.74}, {"pair": "Cr–Cr", "distance_Å": 6.19, "neighbours": 1, "spins": "parallel", "J_meV": 0.11}, {"pair": "Cr–Cr", "distance_Å": 6.47, "neighbours": 4, "spins": "parallel", "J_meV": 0.17}, {"pair": "Cr–Cr", "distance_Å": 6.58, "neighbours": 2, "spins": "opposed", "J_meV": 0.18}]}, "structure": {"cell": {"a": 12.336, "b": 3.877, "c": 6.581, "beta": 107.75}, "sites": [["Cr", "4i", 0.2034, 0, 0.3179], ["Ta", "4i", 0.1053, 0, 0.7269], ["O", "4i", 0.0552, 0, 0.3656], ["O", "4i", 0.1423, 0, 0.0137], ["O", "4i", 0.2602, 0, 0.6445], ["O", "4i", 0.364, 0, 0.301]], "relaxed_in": "r²SCAN+U (U = 1 eV on Cr)", "starting_structure": "a calculated one from the Alexandria database"}, "ground_state": {"method": "r²SCAN+U", "program": "dft", "energy_above_hull_meV_per_atom": 16, "magnetic_order": "antiferromagnetic"}, "notes_on_the_results": {"notes": ["They are fitted to E = −Σ J e·e over pairs of unit vectors, so a positive J favours parallel spins. There are 7 couplings, out to 6.6 Å, which take in those of longer bonds. The fit has no separate term for one bond within that reach, at 6.26 Å, so its coupling is either missing or taken in by others. The fit misses the energies by 0.04 meV per spin, where those energies span 16 meV per spin.", "All of one atom's couplings add up to: Cr +17.8 meV. In such a sum each counts as positive where it favours this order. In the model, parallel spins lie 1.2 meV per spin above this order, with the structure held.", "Cooled in UppASD, the model ends in a spiral or canted state, 0.06 meV per spin below this order. That gain is 0.7% of the cooled state's energy. In that state the Cr–Cr pairs at 5.47 Å that are opposed in this order have a mean cosine of +0.11, and the Cr–Cr pairs at 6.47 Å that are parallel in this order have a mean cosine of +0.31. The gain is under twice what the fit misses its own energies by, so it doesn't show which state is really lower.", "In a classical Monte Carlo (UppASD) the cooled state orders at 29 K, against 69 K in mean field. That state isn't the collinear order that was calculated, but is nearly level with it and has no net moment either, so its temperatures are taken for the crystal's. In one direction its order has next to no stiffness, since its layers or chains are hardly coupled or since couplings cancel, and a lone layer or chain of such spins never quite orders. So the Monte Carlo's figure is only an estimate: the temperature at which the order spreads across the finite sample that was simulated, or across one of its layers. Whether and where the real crystal orders would depend on its anisotropy and on quantum fluctuations, which are left out.", "The remaining notes are on the crystal's structure and ground state.", "The crystal lies 16 meV per atom above another structure of this formula, one from the Materials Project in space group I4_1md."]}, "run_times": {"this_property": ["r²SCAN+U single point, 14 runs (24 atoms, 36 k-points, spin-polarised): 7 to 15 s each on 16 vCPUs (AMD EPYC), summing to 2.4 min.", "r²SCAN+U single point, 2 runs (12 atoms, 72 k-points, spin-polarised): 12 to 15 s each on 4 vCPUs (AMD EPYC).", "UppASD, classical Heisenberg Monte Carlo temperature scan with the model's ground state (4 spins and 28 couplings per cell, supercells of some thousands of spins): 23 s on 16 vCPUs (Intel Xeon).", "Together these used 46 vCPU-minutes."]}}